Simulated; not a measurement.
{"formula": "BaTi4O9", "space_group": "Pmmn", "property": "point defect", "of": {"defect": "Ta on Ti's site", "site": ["Ti", "4e", 0.25, 0.6284, 0.248]}, "method": {"name": "r²SCAN supercell at one k-point, searched from several starting structures in PBEsol, relaxed in VASP, given its energies by single points in our DFT code, corrected for its size, and set against HSE06's band edges, with VASP's changes of energy in a larger supercell of 224 atoms", "program": "VASP 6.6.1 for the supercells' structures, with our DFT code for their energies, our DFT code for the band edges and the permittivity, and pydefect 0.10.1 for the correction", "known_error": "Twenty donors' levels were 0.15 eV from measured ones on average, but the seven deeper than 0.1 eV were 0.4 off and the worst 1.4; formation energies were 0.5 eV off for Schottky and Frenkel pairs, nearly all in halides, and a like calculation of neutral oxygen vacancies was 0.8 eV off; those tests had no larger supercell. All those tests but the oxygen vacancies' had VASP's energies for the supercells, and not our DFT code's. The cells weren't relaxed again in our DFT code, which would usually change the energies only slightly."}, "notes": ["Only the nearest neighbours are listed, so longer bonds may be left out. An element's sites are numbered in the order in which the structure lists them. In such a compound of Ti, HSE06's gap may be too wide as well as too narrow, and the levels' depths err with it. The edges' error also passes into the formation energies of charged states, and of those with a shallow or localised carrier.", "Spin–orbit coupling is left out, though it is strong in the 5d shell of Ta, so any level or spin that involves that shell is less sure.", "The remaining notes are on the crystal's structure and ground state.", "In a wide-gap oxide of Ti, V, Nb, Ta, Mo or W, the gap in r²SCAN is typically 0 to 15% below the measured edge of absorption, by our tests."], "caution": "Some of these results are doubtful; see the notes after them.", "structure": {"origin_choice": 2, "cell": {"a": 3.786, "b": 14.571, "c": 6.323}, "sites": [["Ba", "2a", 0.25, 0.25, 0.2118], ["Ti", "4e", 0.25, 0.538, 0.695], ["Ti", "4e", 0.25, 0.6284, 0.248], ["O", "2b", 0.25, 0.75, 0.1604], ["O", "4e", 0.25, 0.0104, 0.3485], ["O", "4e", 0.25, 0.0994, 0.7593], ["O", "4e", 0.25, 0.5956, 0.938], ["O", "4e", 0.25, 0.6511, 0.5431]], "relaxed_in": "r²SCAN", "starting_structure": "a calculated one from the Materials Project"}, "values": {"host_band_gap_eV": 4.43, "stable_charges": [1], "further_charges_may_be_stable": true, "transition_levels": [], "formation_energy_with_fermi_level_at_valence_band_top_eV": {"+1": -3.6}, "formation_energy_with_fermi_level_in_mid_gap_eV": -1.38, "growth_for_these_energies": {"favours_the_defect": "most", "chemical_potentials_from_elements_at_0_K_eV": {"Ta": -1.67, "Ti": -2.41}, "in_equilibrium_with": ["the phases into which the crystal would decompose, in its place", "solid Ba₂Ti₉O₂₀ from the Materials Project", "solid Ba₄Ti₁₃O₃₀ from the Materials Project", "solid Ba₃Ti₂₀O₄₀ from the Materials Project", "solid Ba₃Ti₄Ta₄O₂₁ from the Materials Project"]}}, "ground_state": {"method": "r²SCAN", "program": "our DFT code", "energy_above_hull_meV_per_atom": 9, "magnetic_order": "none"}, "notes_on_the_results": {"notes": ["Charges from +1 to −1 were calculated, in a supercell of 112 atoms whose images lie 9.9 Å apart. There, at one mean-value k-point, away from Γ, VASP relaxed 28 defect structures with PBEsol, and then, with r²SCAN, the best at each charge that the defect held. A relaxation stops, often at its first step in the second functional, once it is predicted to gain under 4 meV more in the first or 8 meV in the second, and that gain is counted. One that runs out of steps may have up to 50 meV left. The size correction (after Kumagai and Oba) uses a static permittivity of 37 to 57 by axis. Each of two sites of Ti had its own search through the charges. The numbers here are for the site Ti2, on which the defect costs least in r²SCAN, to within 0.05 eV, at a charge of 0.", "Aligned by the mean electrostatic potential, HSE06's valence-band top lies 0.67 eV below r²SCAN's, and its conduction-band bottom 0.55 eV above r²SCAN's, whose gap is 3.21 eV with the supercell's settings. Unless it is said below, a deep level stays put while those edges move, so its depth changes by that edge's shift.", "The formation energies and levels are from single points in our DFT code with r²SCAN, at the same k-point, on the structures that VASP relaxed: the perfect cell's and the defect's at a charge of +1, and also as the trapped electron distorts it. The elements' energies are our DFT code's too, as the chemical potentials are. The structures, the spins, the orbitals that decide which states count, the changes in the larger supercell and the relaxation that follows a capture are VASP's. So are r²SCAN's own gap and band edges above, and the energy by which the perfect crystal traps a carrier, which therefore compares only roughly with the energies here. Any other structure's energy is VASP's, plus the two codes' difference at the nearest of those charges.", "With r²SCAN, VASP also relaxed the states that are stable or nearly so in a larger supercell, of 224 atoms whose images lie 14.7 Å apart, and corrected them likewise. That changed their energies by +0.01 eV at +1 and +0.02 eV at 0 with the electron trapped. The results include those changes, while the structures, the relaxation that follows a capture and any other state's energy are the first cell's. Counting from the valence-band top, the first cell alone gave (+1/0) at 4.13 eV. Not all of that is settled.", "It isn't known whether the defect can turn negative.", "At a charge of +1, it has 6 O at 1.88 to 2.13 Å, where Ti had 6 O at 1.86 to 2.12 Å. At a charge of 0 the defect has the localised electron. 69% of its orbital is on one Ti. The Ti's 6 bonds to O, of 1.79 to 2.22 Å, change by between −0.02 and +0.13 Å.", "These energies put the crystal 9 meV per atom above its competing phases of other formulas, which is within the functional's error, so it is taken as level with them, which narrows the chemical potentials' range or fixes them.", "The following capture's numbers are only for information, and aren't settled, since the energy of one of its two charges isn't. At a charge of 0 the defect can capture a hole from the valence-band top, which frees 4.14 eV. The atoms then move, by 2.1 amu^½ Å in mass-weighted distance, and give 0.78 eV to phonons, so the emission peaks at 3.35 eV. Of that relaxation, 0.28 eV is the correction for the cell's size, mostly for the ions' polarisation beyond it. The motion and its forces are only those within the cell. By the forces that set off that motion, the phonons' mean energy is 83 meV, and so the Huang–Rhys factor is 9.5. That makes the band 0.60 eV wide at half its height in the cold, and 0.62 eV at 300 K. The two states' parabolas cross 3.6 eV up, which is the classical barrier to capture without light. Any error in HSE06's gap passes into these energies.", "Where Ta has a partly filled d or f shell, its levels are less sure, since r²SCAN misplaces such a shell. At a charge of −1 the extra electrons spread widely from each of the search's usual starting structures that settled in PBEsol, whose conduction band lies too low. A DX centre isn't ruled out.", "The levels on the other site are only for information, and are from r²SCAN's energies in the first supercell, counted from HSE06's valence-band top. On Ti1 it costs 0.18 eV more in mid-gap, and has (+1/0) at 4.15 eV.", "An electron traps itself beside it by 0.31 eV, and in the perfect crystal by 0.24 eV, both by VASP, so the defect hardly binds it, and the energy and levels at a charge of 0 aren't counted.", "These numbers aren't settled, and are only for information. With the Fermi level at the valence-band top, the formation energy came out at 0.54 eV at a charge of 0. A localised carrier's energy is from an orbital of the distorted cell without it, and moves with its band edge from r²SCAN to HSE06. Counted from the valence-band top, the runs put the level (+1/0) at 4.14 eV.", "O₂ is taken as no richer than at 1000 K and 1 bar, and all else is at 0 K. With the Fermi level less than 3.60 eV above the valence-band top its energy is below zero, so it would form until it had pushed the Fermi level back."]}, "run_times": {"this_property": ["Our DFT code, r²SCAN single point, 4 runs: from 21 s (28 atoms, 24 k-points) to 2.2 min (112 atoms, 1 k-point, charged cell) on 4 vCPUs, summing to 5.5 min.", "Our DFT code, HSE06 single point with band energies (28 atoms, 18 k-points, bands at 8 k-points): 3.5 min on 16 vCPUs (AMD EPYC).", "Our DFT code, r²SCAN single point with band energies, 2 runs (28 atoms, 64 k-points): 36 s (bands at 4 k-points) and 83 s (bands at 14 k-points) on 4 vCPUs.", "Our DFT code, r²SCAN DFPT Γ-point phonons, permittivity and Born charges with their ground state (28 atoms, 24 k-points, further k-points of its own for the field's response): 1.8 min on 16 vCPUs (Intel Xeon).", "pydefect, finite-size charge corrections, 45 runs: 2 to 8 s each on 4 vCPUs, summing to 2.6 min.", "Its runs, timed or not, include those on the perfect crystal, and any on an element, but not those behind its hull of competing phases."]}}